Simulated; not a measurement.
{"formula": "CaFe2B6", "space_group": "Immm", "property": "magnetic moments under pressure", "method": {"name": "r²SCAN, from cells of slightly less and more volume with the shape and atoms relaxed, at 0 K", "program": "dft", "known_error": "In our tests of r²SCAN on three strongly magnetic metals, the net moment's fall with pressure was within 12% of the measured one in two of them, but three times too small in YFe₂, and in 29 crystals whose d ln m/d ln V was 1 or more, another meta-GGA found no magnetic order in half, and typically differed by a factor of two in the rest."}, "notes": ["The remaining notes are on the crystal's structure and ground state.", "r²SCAN puts the magnetic metals Cr, Fe and Co too low in energy beside many of their compounds, so one that has been made can seem unstable, most of all where that element is among its competing phases.", "r²SCAN can give a metal moments that are too large, or that the real one lacks, and can choose the wrong order."], "caution": "The crystal's structure or ground state is in some doubt; see the notes after the results.", "values": {"log_moment_slope_with_log_volume": 2.28, "hydrostatic_bulk_modulus_GPa": 201}, "structure": {"cell": {"a": 3.04, "b": 6.394, "c": 8.238}, "sites": [["Ca", "2a", 0, 0, 0], ["Fe", "4j", 0.5, 0, 0.342], ["B", "4h", 0, 0.1393, 0.5], ["B", "8l", 0, 0.2363, 0.3046]], "relaxed_in": "r²SCAN", "starting_structure": "a calculated one from the Open Quantum Materials Database"}, "ground_state": {"method": "r²SCAN", "program": "dft", "energy_above_hull_meV_per_atom": 43, "magnetic_order": "antiferromagnetic"}, "notes_on_the_results": {"notes": ["With 2% less and more volume (steps of 0.02 in ln V), and the shape and atoms relaxed, in the same magnetic order, the pressure changes by +4.19 and −3.83 GPa, which is a bulk modulus of 201 GPa. Each 1% of volume changes a by 0.32%, b by 0.44% and c by 0.24%.", "The integral of the spin density's size, which is 0.39 μB per atom, changes by −4.44% when squeezed and by +4.70% when stretched, so d ln m/d ln V is 2.28.", "The remaining notes are on the crystal's structure and ground state.", "In its magnetic order, a distortion strains the crystal by up to 0.3% and shifts atoms by up to 0.02 Å, which is averaged out in the structure that is given."]}, "run_times": {"this_property": ["r²SCAN relaxation in a fixed cell, 7 runs (18 atoms, 576 k-points, spin-polarised): from 18 s (2 steps) to 72 s (5 steps) on 16 vCPUs, summing to 4.0 min."]}}